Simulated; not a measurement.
{"formula": "In3Sc3WO12", "space_group": "R-3", "property": "random alloy", "of": {"alloy": "(In1-xScx)6WO12", "x": 0.5}, "method": {"name": "r²SCAN on a special quasirandom cell of 114 atoms, at 0 K and without the entropy of mixing; the gap is HSE06's without spin–orbit coupling, self-consistent on one k-point, plus what a dense mesh adds in the end members, and with degenerate band edges averaged", "program": "The DFT code, and icet 4.0 for the arrangement", "known_error": "In our tests on seven alloys with a gap and no moments, whose interaction parameters were between 0 and 0.25 eV, those lay 0.03 eV from measured or fitted values on average, usually above."}, "notes": ["The distances are means over each shared site's 6 nearest atoms."], "values": {"band_gap_eV": null, "end_members_gaps_in_this_structure_eV": {"In6WO12": 3.7, "Sc6WO12": 4.68}, "mixing_energy_meV_per_atom": 15.5, "interaction_parameter_eV_per_shared_site": 0.196, "formation_energy_eV_per_atom": -2.735, "density_g_per_cm3": 6.31, "volume_Å3_per_atom": 11.84, "volume_above_vegards_law_percent": 0.2, "mean_nearest_neighbour_distances_Å": {"In–O": 2.19, "Sc–O": 2.14}}, "structure": {"cell": {"a": 9.384, "c": 8.851}, "sites": [[{"In": 0.5, "Sc": 0.5}, "18f", 0.0333, 0.2495, 0.6423], ["W", "3a", 0, 0, 0], ["O", "18f", 0.0212, 0.1809, 0.8807], ["O", "18f", 0.0214, 0.2177, 0.3945]], "relaxed_in": "r²SCAN", "starting_structure": "one between the relaxed In6WO12 and Sc6WO12, both begun in the structure of In6WO12, which is a measured one from the Crystallography Open Database"}, "ground_state": {"method": "r²SCAN", "program": "dft", "energy_above_hull_meV_per_atom": 25}, "notes_on_the_results": {"notes": ["Its gap in HSE06 has no value. Taken as they stand, this cell's levels give 4.54 eV, but that is 0.3 eV above the line between the end members' gaps, and so small a cell probably lacks the clusters that would narrow it.", "Among measured and predicted phases the hull is of In2O3 (Ia-3), Sc2WO6 (P321) and Sc6WO12 (R-3), and lies 10 meV per atom below the end members in this structure, from which the mixing energy is taken.", "The structure is the supercell's average, in In6WO12's symmetry, and the atoms lie up to 0.19 Å from its sites. A learned potential took the relaxation's first steps, and DFT finished it.", "The formation energy is relative to hcp Sc (ferromagnetic in r²SCAN, unlike the real metal; the moments lower that metal by about 40 meV per Sc atom), tetragonal In, bcc W and O₂ molecules."]}, "run_times": {"this_property": ["r²SCAN single point, 3 runs (19 atoms): from 4 s (28 k-points) to 19 s (54 k-points, spin-polarised) on 4 vCPUs, summing to 39 s.", "r²SCAN relaxation (19 atoms, 54 k-points, 4 steps): 9 s on 4 vCPUs (AMD EPYC 9R45).", "r²SCAN single point with band energies, 2 runs (19 atoms, 54 k-points): 7 s (bands at 6 k-points) and 15 s (bands at 62 k-points) on 4 vCPUs.", "r²SCAN+SOC single point with band energies (19 atoms, 28 k-points, bands at 10 k-points): 7 s on 16 vCPUs (AMD EPYC).", "The learned potential PET-MAD, first guess at the structure, which DFT may not use (19 atoms): 12 s on 4 vCPUs (AMD EPYC).", "r²SCAN single point, 5 runs (19 atoms): from 17 s (48 k-points) to 27 s (54 k-points, spin-polarised) on 4 vCPUs (Intel Xeon), summing to 1.7 min.", "r²SCAN relaxation, 3 runs: from 6 s (19 atoms, 54 k-points, 2 steps) to 41 s (114 atoms, 2×2×2 k-mesh, 5 steps) on 16 vCPUs, summing to 55 s.", "r²SCAN relaxation (19 atoms, 3×3×3 k-mesh, 7 steps): 17 s on 4 vCPUs (Intel Xeon).", "r²SCAN single point with band energies, 3 runs: from 9 s (19 atoms, 54 k-points, bands at 70 k-points) to 58 s (114 atoms, 1 k-point, bands at 6 k-points) on 16 vCPUs (Intel Xeon), summing to 81 s.", "r²SCAN single point with band energies, 4 runs (19 atoms): from 8 s (6 k-points, bands at 4 k-points) to 14 s (54 k-points, bands at 15 k-points) on 4 vCPUs (Intel Xeon), summing to 44 s.", "The learned potential PET-MAD, relaxations of the shaken end members, with the choice of their supercell (114 atoms): 59 s on 4 vCPUs (AMD EPYC).", "HSE06 single point with band energies, 4 runs (19 atoms, bands at 4 k-points): from 17 s (3×3×3 k-mesh) to 60 s (54 k-points) on 16 vCPUs (Intel Xeon), summing to 2.9 min.", "icet and the learned potential PET-MAD, search for a special quasirandom structure, and its relaxation to start DFT from (114 atoms): 1.7 min on 4 vCPUs (AMD EPYC).", "r²SCAN+SOC single point with band energies, 2 runs (19 atoms, 6 k-points, bands at 4 k-points): 23 s each on 4 vCPUs (Intel Xeon).", "HSE06 single point with unfolded bands (114 atoms, 1 k-point, bands at 4 k-points): 31 min on 16 vCPUs (Intel Xeon).", "Together these used 10 vCPU-hours.", "Of these, the runs added for a random alloy's supercell (methods run: r²SCAN, a learned potential, HSE06, r²SCAN+SOC) used 10 vCPU-hours.", "A calculation may also rest on runs that weren't added for it.", "Its runs, timed or not, include those on its pure end members."]}}